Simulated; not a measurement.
{"step": "SiCl4* → SiCl3* + Cl*", "covered_by": "PF3*, 3 in the cell, or 3.1 a nm²", "face": "CsCl-type RuSi(110)", "about": "Part of a network of reactions for the thermal atomic layer deposition of RuSi on itself. The slab was cut from the crystal at rev-vdW-DF2's lattice (a = 2.931 Å), and is 6.3 Å thick, with its lowest 50% of atoms held and Ru and Si outermost. In rev-vdW-DF2 it had the lowest surface energy of 8 endings of 5 low-index faces that aren't polar, each in its smallest cell, at chemical potentials midway between those of the film's equilibria with its two neighbouring solids. In rev-vdW-DF2's tests of this slab with Cl, CO and an adatom, a finer k-mesh than the energies' moved an energy of adsorption by up to 0.03 eV (1.5%), a wider cell (where the site was the same) by 0.02 eV (1.1%), and more held layers by 0.04 eV (2.2%), where the percentages are of those energies' mean size. The film is taken to be this form of the crystal, though it may grow in another, or be amorphous.", "method": "Plane-wave PAW DFT in our DFT code. rev-vdW-DF2 made the structures and vibrations, from starts that learned potentials proposed, and r²SCAN+rVV10, optB88-vdW and RPBE are single points on those structures. optB88-vdW is close kin to rev-vdW-DF2, so their agreement shows little. RPBE has no dispersion, so it binds large fragments too weakly, to the slab and to each other. A star marks what is adsorbed. Energies are electronic, with no zero-point energy unless they say so. PET-MAD ran with D3 dispersion. The slab is Ru32Si32, with its lowest 32 atoms held, in a cell of 0.97 nm² by 25 Å, with a dipole correction. Its k-mesh is 2×2 shifted for structures and 3×3 for energies, which are extrapolated from a Gaussian smearing of 0.2 eV. Each energy had a search for lower electronic states. rev-vdW-DF2's also tested for a magnet, and the other methods have spin only where it found one. In a bond or a structure the slab's atoms are marked (s) and the layer's (l), and z is from the slab's highest atom under the layer alone. Atoms count as bonded within 1.22 times the sum of their covalent radii plus 0.1 Å, and hollows of different stacking aren't told apart. Wavenumbers are with the slab held still, so by the reduced mass the stretch of a bond to one of its atoms is too low, by up to about half where that atom is much the lighter. The layer is held still too, so the stretch of a heavy atom's bond to one of its light atoms can be several times too low. The layer's copies are spectators, and whatever the equation names is added to them. Every structure has that same count, which stay whole on the slab but are arranged anew, and its energy is taken against the layer alone, as its own search arranged it, which needn't be the lowest way. What is added can squeeze the spectators into the rest of a small cell, which can cost more than on a wide face at this coverage. Only a metal atom that is added, bare or in a complex, may bond to spectators, and not if one of its ligands is their like. Any other bond to one counts as another species, and so as another step. Whether such a layer would form, or last at a process's temperature, isn't tested here. Each reactant and product is at its lowest found, in a cell of its own with the whole layer. But SiCl4* was sought by landing the free molecule, so a lower form may lie behind a barrier. A path may pass through such a form, and the values still count from the given one.", "the_layer_alone_in_rev-vdW-DF2": {"copies_by_their_bonds": {"P to 1 Ru": 3}}, "search": "The learned potential PET-MAD began 18 scans and 40 guesses with the bonds half made, tried tops in 80 further arrangements of the spectators, and refined the lowest. DFT tried 2 of its lowest paths, and a lower one may exist. Moves between sites, of the spectators too, are taken to be faster than the step.", "known_errors": ["Against 15 barriers of small molecules on Ru, Rh, Ir and NiAl, derived from measurements (three are those of functionals that match molecular beams, one of them RPBE), the mean absolute error was 0.41 eV (46% of the mean size) in rev-vdW-DF2, 0.50 (55%) in r²SCAN+rVV10, 0.35 (39%) in optB88-vdW and 0.16 (18%) in RPBE. On average rev-vdW-DF2 put the 7 from the gas 0.56 eV (77%) too low, the 5 splittings on the surface 0.29 eV (31%) too low and the 3 recombinations 0.28 eV (22%) too high. In rev-vdW-DF2, 29 differences between them of over 0.2 eV (0.87 on average) were 58% off, and 86% had the right sign. So rev-vdW-DF2 missed our pass mark (0.2 eV and 25%, with differences under 50% off and 85% right in sign). RPBE met it. Trends between faces are barely tested. No measured case had a halogen, a precursor or a large ligand, or was on Mo or a silicide.", "That check is of clean faces. Among spectators only two values were checked, water's binding among O on Ru and CO's barrier to burning among O on Rh (with 0.44 of a layer, against the measured 0.5), and the mean absolute error was 0.18 eV (20% of the mean size) in rev-vdW-DF2, 0.33 (37%) in r²SCAN+rVV10, 0.18 (21%) in optB88-vdW and 0.27 (30%) in RPBE. These are too few for a pass.", "A lower arrangement may exist. A fragment that is no step's reactant has seldom had such a start.", "Of 161 random states and tops on covered faces, a search twice as long from another seed found one lower by over 0.1 eV for 29 (18%), by 1.12 eV at most, and only a higher one for 25. It found one for 1 of the 2 that had none.", "In 14 random cases with no spin in the narrower cells, VASP's r²SCAN+rVV10 gave the saddles' heights over their two ends within 0.008 eV of this program's on average (1.0% of their mean size), and 0.04 eV at worst."], "outcome": "The top is a saddle that was converged on DFT's forces, with a negative curvature along its mode. DFT relaxations from its two sides gave the structures before and after it. Those could stop at 0.05 eV/Å, so either may be a shelf and no true minimum. It's the highest point of a path of several stages, not all of which DFT followed. The reactants are still whole on both sides of this saddle, so it only changes how they're bound. ", "top_above_the_reactants_eV": {"covered": {"rev-vdW-DF2": 0.97, "r²SCAN+rVV10": 1.11, "optB88-vdW": 1.02, "RPBE": 2.08, "range": "1.11 eV, 86% of their mean size (0.14 eV without RPBE)"}, "clean": {"rev-vdW-DF2": 0.64, "r²SCAN+rVV10": 0.72, "optB88-vdW": 0.72, "RPBE": 1.11}}, "top_above_the_free_molecule_eV": {"covered": {"rev-vdW-DF2": 0.52, "r²SCAN+rVV10": 0.47, "optB88-vdW": 0.42, "RPBE": 2.38, "range": "1.96 eV, 207% of their mean size (0.10 eV without RPBE)", "signs": "agree"}, "clean": {"rev-vdW-DF2": 0.22, "r²SCAN+rVV10": 0.19, "optB88-vdW": 0.21, "RPBE": 1.51}}, "rise_of_the_top_from_the_clean_face_eV": {"rev-vdW-DF2": 0.3, "r²SCAN+rVV10": 0.27, "optB88-vdW": 0.21, "RPBE": 0.87, "range": "0.66 eV, 160% of their mean size (0.09 eV without RPBE)", "signs": "agree"}, "rates": {"about": "By transition-state theory, at kT/h over the highest in free energy of the top and the two sides, with no tunnelling, diffusion or count of equivalent paths. Where two fragments meet, a constant is per site, and is to be multiplied by both coverages. The adsorbate's atoms vibrate harmonically on a rigid slab, with imaginary modes and those under 50 cm⁻¹ raised to that, which understates the entropy of what is loosely bound. They leave out the layer's own vibrations and the entropy of its arrangements. The products apart have no energy here, so no rise to them is counted.", "°C": [200, 300, 400], "forward": {"rev-vdW-DF2_zero_point_change_to_the_top_eV": -0.03, "rev-vdW-DF2_prefactor_over_the_top_at_300_°C_per_s": "7.2e+11", "log10_rate_constant_per_s": {"rev-vdW-DF2": [1.8, 3.6, 4.8], "r²SCAN+rVV10": [0.3, 2.4, 3.8], "optB88-vdW": [1.3, 3.2, 4.5], "RPBE": [-10.1, -6.2, -3.5], "range": [11.9, 9.8, 8.3], "range_without_RPBE": [1.5, 1.2, 1.0]}}, "from_the_gas": {"about": "Of an ideal gas that is trapped at every collision, and then either leaves or takes this step, on 15 sites a nm². It assumes a free way to where the path begins, which may be a ready hole in the layer, so the real chance may be orders of magnitude lower.", "collisions_per_site_and_s_at_10_Pa": [6200.0, 5600.0, 5200.0], "log10_chance_per_collision_if_the_way_in_is_free": {"rev-vdW-DF2": [-9.8, -8.6, -7.8], "r²SCAN+rVV10": [-9.2, -8.1, -7.4], "optB88-vdW": [-8.7, -7.7, -7.0], "RPBE": [-29.6, -25.0, -21.7], "range": [20.9, 17.3, 14.7], "range_without_RPBE": [1.1, 0.9, 0.8]}}}, "in_rev-vdW-DF2": {"apart": {"SiCl4*": "it lies clear of the slab", "Cl*": "Cl to 1 Ru and 1 Si"}, "along_the_path": {"before": {"eV_against_the_top_on_the_structures_mesh": -1.02, "parting_Cl1–Si2_Å": 2.04, "bonded": "it lies clear of the slab"}, "top": {"eV_against_the_top_on_the_structures_mesh": 0.0, "parting_Cl1–Si2_Å": 2.19, "bonded": "Cl to 1 Ru (×2)"}, "after": {"eV_against_the_top_on_the_structures_mesh": -0.67, "parting_Cl1–Si2_Å": 2.54, "bonded": "Cl to 1 Ru (×3); Si to 1 Si"}}, "at_the_top": {"bonds_to_the_slab_Å": {"Cl1–Ru(s)": [2.77], "Cl4–Ru(s)": [2.61]}, "own_bonds_Å": {"Cl1–Si2": 2.19, "Si2–Cl3": 2.05, "Si2–Cl4": 2.19, "Si2–Cl5": 2.07}, "bader_charge_e": -0.19, "bader_charges_e": {"Cl1": -0.64, "Si2": 2.47, "Cl3": -0.7, "Cl4": -0.63, "Cl5": -0.69}, "work_function_eV": {"the_layer_alone": 5.3, "with_it": 5.26}, "wavenumbers_cm-1": "117i 41 55 66 76 105 139 156 169 194 210 255 401 481 534", "to_the_nearest_spectators_Å": ["Cl1–P(l) 3.34", "Cl1–P(l) 3.39", "Cl4–P(l) 3.61"], "structure_Å": "Cl1 0.00 0.00 2.47; Si2 1.36 -1.66 2.92; Cl3 3.32 -1.07 3.09; Cl4 1.18 -3.77 2.40; Cl5 0.79 -1.87 4.90; Ru(s) -0.66 0.58 -0.15; Ru(s) 1.10 -4.26 -0.16; P(l) -2.72 -1.91 2.15; P(l) 1.19 3.17 2.18; P(l) -0.83 -6.76 2.21"}}, "notes": ["On the clean face, the reactants are still whole on both sides of the saddle, so it only changes how they're bound. ", "In RPBE the reactant lies above the free molecule at this structure, so barriers and rates from that state mean little there."], "run_times": ["a search for a fragment's layers with the learned potential PET-MAD (96 atoms): 1,677 s on 16 vCPUs (AMD EPYC).", "anneals by molecular dynamics, and relaxations with a learned potential, and not DFT (76 atoms): 158 s on one shared H100.", "relaxations with a learned potential, and not DFT (76 atoms): 2 s on one shared H100.", "rev-vdW-DF2 relaxation of a slab in our DFT code, 4 runs (76 atoms): 56 to 110 s each on 16 vCPUs (AMD EPYC).", "rev-vdW-DF2 single point on a slab in our DFT code, with a search for lower electronic states, 4 runs (76 to 81 atoms): 26 to 271 s each on 16 vCPUs (AMD EPYC, Intel Xeon).", "a search for a fragment's poses with the learned potential PET-MAD (69 atoms): 514 s on 16 vCPUs (AMD EPYC).", "a search for a step's saddles with the learned potential PET-MAD, 2 runs (69 to 81 atoms): 1,233 to 1,446 s each on 16 vCPUs (AMD EPYC).", "a search for a fragment's poses among spectators with the learned potential PET-MAD (81 atoms): 214 s on 16 vCPUs (Intel Xeon).", "rev-vdW-DF2 search for a saddle and its ends in our DFT code, with the learned potential PET-MAD choosing the steps (81 atoms): 2,239 s on 16 vCPUs (AMD EPYC).", "r²SCAN+rVV10 single point on a slab in our DFT code, with a search for lower electronic states, 2 runs (76 to 81 atoms): 293 to 335 s each on 16 vCPUs (Intel Xeon).", "optB88-vdW single point on a slab in our DFT code, with a search for lower electronic states, 2 runs (76 to 81 atoms): 34 to 74 s each on 16 vCPUs (AMD EPYC, Intel Xeon).", "RPBE single point on a slab in our DFT code, with a search for lower electronic states, 2 runs (76 to 81 atoms): 28 to 37 s each on 16 vCPUs (AMD EPYC, Intel Xeon).", "rev-vdW-DF2 force constants of an adsorbate by finite differences in our DFT code (81 atoms): 285 s on 16 vCPUs (AMD EPYC)."]}